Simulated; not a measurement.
{"formula": "La6CoIr2Pd", "space_group": "R3", "property": "Mössbauer parameters", "of": {"nucleus": "193Ir"}, "method": {"name": "r²SCAN", "program": "dft", "known_error": "These runs use's own PAW data, which differ from the ground state's."}, "notes": ["Spin–orbit coupling is left out, which can move the gradients at and beside Ir. In our tests it moved some heavy elements' by next to nothing, and Bi's in Bi₂Se₃ by over half.", "The remaining notes are on the crystal's structure and ground state.", "r²SCAN puts the magnetic metals Cr, Fe and Co too low in energy beside many of their compounds, so one that has been made can seem unstable, most of all where that element is among its competing phases."], "values": {"sites": {"Ir1": {"isomer_shift_mm_per_s": 3.51, "quadrupole_splitting_mm_per_s": -1.62, "Vzz_1e21_V_per_m2": -10.5, "asymmetry": 0, "Vzz_axis": "along c (towards a neighbouring Co)"}, "Ir2": {"isomer_shift_mm_per_s": 3.49, "quadrupole_splitting_mm_per_s": -2.01, "Vzz_1e21_V_per_m2": -13.1, "asymmetry": 0, "Vzz_axis": "along c (towards a neighbouring Pd)"}}, "mean_isomer_shift_mm_per_s": 3.5}, "structure": {"cell": {"a": 7.192, "c": 19.815}, "sites": [["La", "9b", 0.0036, 0.6557, 0], ["La", "9b", 0.0159, 0.3396, 0.1616], ["Co", "3a", 0, 0, 0.4081], ["Ir", "3a", 0, 0, 0.2467], ["Ir", "3a", 0, 0, 0.7535], ["Pd", "3a", 0, 0, 0.9108]], "relaxed_in": "r²SCAN", "starting_structure": "a calculated one from the Alexandria database"}, "ground_state": {"method": "r²SCAN", "program": "dft", "energy_above_hull_meV_per_atom": 89, "magnetic_order": "none"}, "notes_on_the_results": {"notes": ["The parameters are for atoms at rest. Velocities are for the γ ray of 73 keV. The splitting has the sign of eQVzz, for the ground level's tabulated quadrupole moment Q of +751 mb (Stone, IAEA, INDC(NDS)-0833, 2021). A site's number counts its element's sites in the structure's order.", "By Löwdin's projections in the DFT code, Ir1's d orbitals hold 8.11 electrons, and dxy + dx²−y² − (dxz + dyz)/2 − dz² is +0.06, with z along the axis of Vzz; Ir2's d orbitals hold 8.13 electrons, and dxy + dx²−y² − (dxz + dyz)/2 − dz² is +0.02, with z along the axis of Vzz. These counts move charge from anions to cations, so they compare only between sites with like neighbours, and to about 0.03 electron. A positive imbalance makes Vzz more positive, but uneven p orbitals, which aren't counted, often outweigh it.", "The isomer shift is against Ir metal, from the density at the nucleus by a straight line that is fitted to the measured shifts of 7 sites. So few sites make the known error itself unsure, and five of them are complex ions, which we calculated in salts of our own choice."]}, "run_times": {"this_property": ["r²SCAN single point with electric field gradients (10 atoms, 12×12×12 k-mesh): 3.6 min on 16 vCPUs (Intel Xeon).", "r²SCAN single point with electric field gradients on a coarser k-mesh as a check (10 atoms, 9×9×9 k-mesh): 5.0 min on 4 vCPUs (Intel Xeon).", "r²SCAN single point (10 atoms, 7×7×7 k-mesh): 25 s on 16 vCPUs (AMD EPYC).", "Together these used 84 vCPU-minutes."]}}